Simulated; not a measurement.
{"formula": "C6H4Ag2N2O5", "space_group": "P2_1/c", "property": "refractive index and optical absorption", "method": {"name": "r²SCAN+rVV10 by independent particles, moved to HSE06's gap, without excitons, local fields, phonons or spin–orbit coupling", "program": "dft", "known_error": "In our tests on 54 crystals with direct gaps over 1.2 eV, it missed the refractive index measured below the gap by 3% on average, while Abbe numbers were about a quarter too high, and absorption near the edge was often only half the measured."}, "notes": ["Local fields, which are strong in a molecule or a molecular ion, would lower the index most along its bonds, and can halve the birefringence, though they hardly changed a carbonate's.", "The onsets share the error of HSE06's gap. In our tests on 80 compounds of Cu or Ag, HSE06 missed the measured gap by 0.35 eV on average, and was usually too narrow.", "Coordinates of k are in the reciprocal axes of the conventional cell.", "The remaining notes are on the crystal's structure and ground state.", "r²SCAN+rVV10 puts Cu's and Ag's filled d levels too high, so such a compound's gap is typically 0.6 to 1.1 eV too narrow, and can close."], "caution": "The crystal's structure or ground state is in some doubt; see the notes after the results.", "structure": {"cell": {"a": 7.328, "b": 15.986, "c": 7.134, "beta": 113.2}, "sites": [["Ag", "4e", 0.0212, 0.1107, 0.4673], ["Ag", "4e", 0.2587, 0.604, 0.8402], ["C", "4e", 0.0412, 0.1891, 0.9873], ["C", "4e", 0.2276, 0.2194, 0.1588], ["C", "4e", 0.352, 0.0697, 0.2712], ["C", "4e", 0.3712, 0.1639, 0.285], ["C", "4e", 0.4225, 0.1697, 0.8276], ["C", "4e", 0.4347, 0.7247, 0.5473], ["O", "4e", 0.0121, 0.1112, 0.9759], ["O", "4e", 0.0681, 0.7423, 0.6337], ["O", "4e", 0.1827, 0.5153, 0.2465], ["O", "4e", 0.2732, 0.0374, 0.3819], ["O", "4e", 0.424, 0.0315, 0.1638], ["N", "4e", 0.255, 0.1981, 0.6834], ["N", "4e", 0.4616, 0.6927, 0.068], ["H", "4e", 0.1632, 0.5072, 0.372], ["H", "4e", 0.3259, 0.5241, 0.2868], ["H", "4e", 0.2993, 0.7031, 0.4263], ["H", "4e", 0.442, 0.1026, 0.8461]], "relaxed_in": "r²SCAN+rVV10", "starting_structure": "a measured one from the Crystallography Open Database"}, "values": {"refractive_index_at_long_wavelengths": 1.9, "electronic_permittivity": 3.62, "refractive_index_at_589_nm": 1.97, "refractive_index_at_589_nm_by_polarisation": {"at 19° from c": 1.82, "at 42° from a": 2.0, "along b": 2.07}, "birefringence_at_long_wavelengths": 0.228, "birefringence_at_589_nm": 0.254, "abbe_number": 17, "onset_of_direct_absorption_at_1_per_μm_eV": 2.98, "onset_above_band_gap_eV": 0.08, "onset_of_direct_absorption_at_10_per_μm_eV": 4.05, "direct_absorption_at_589_nm_per_μm": 0, "efficiency_of_an_ideal_solar_cell_0.5_μm_thick_by_direct_absorption_percent": 3.9}, "ground_state": {"method": "r²SCAN+rVV10", "program": "dft", "energy_above_hull_meV_per_atom": 235, "magnetic_order": "none"}, "notes_on_the_results": {"notes": ["Every transition is moved up by 1.25 eV, which makes the least direct gap 2.91 eV, as in HSE06. That is also its band gap, to within 0.02 eV.", "The transition across r²SCAN+rVV10's least direct gap, at the zone-boundary point k = (0.5, 0, 0), is forbidden or nearly so: its Kane energy 2|p|²/m is under 0.01 eV. The first transition at that point whose mean Kane energy is 1 eV or more lies 2.74 eV higher.", "The polarisations' onsets lie close together: their spread, from where one reaches 1 per μm to where all do, is 0.05 eV.", "Up to 10 eV, the mean ε₂, smoothed by 0.1 eV, has 5 peaks, of which the lowest in energy and the most prominent are 0.36 at 3.1 eV, 3.0 at 5.7 eV, 2.4 at 7.2 eV and 3.5 at 8.4 eV.", "Sunlight (AM1.5G) offers 2.5 mA/cm² above the band gap of 2.90 eV, of which a film 500 nm thick on a mirror, with no reflection at its front, absorbs 1.6. With only the radiative loss of a perfect absorber with that gap, a film's efficiency would be 3.9%.", "The remaining notes are on the crystal's structure and ground state.", "Its volume ends 7% smaller than in the measured structure from which it began."]}, "run_times": {"this_property": ["HSE06 single point with band energies (76 atoms, 12 k-points, bands at 7 k-points): 43 s on 32 vCPUs (AMD EPYC).", "r²SCAN+rVV10 single point with independent-particle optics (76 atoms, 24 k-points, 12-point k-mesh for the optics, 397 bands, k·p interpolation between the k-points): 89 s on 16 vCPUs (AMD EPYC).", "r²SCAN+rVV10 single point with independent-particle optics (76 atoms, 24 k-points, 1 k-point for the optics, 99 empty bands): 64 s on 16 vCPUs (AMD EPYC).", "Together these used 64 vCPU-minutes."]}}